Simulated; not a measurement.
{"formula": "Hf2Zn3In", "space_group": "Fmmm", "property": "orbital make-up of the electronic states", "method": {"name": "r²SCAN, with Löwdin's projections of the states", "program": "our DFT code", "known_error": "In our tests on 61 crystals, our DFT code and VASP agreed within 0.05 eV on a centre and 1 point on a share nine times in ten, but another choice of orbitals often changes a share by 10 to 60% of itself, and typically moves a centre by 0.1 eV, or by 0.3 for an early metal's d and 0.7 for a metal's p."}, "notes": ["Our DFT code projects the states on free atoms' orbitals, made orthogonal by Löwdin's method, and our own script averages over energy, so counts and shares are approximate.", "A shell's centre is the mean energy of the middle 80% of its filled states, over all its element's atoms, and its marks are the means around their 10% and 90% points. Its count includes its share of the bonds, so a formally empty shell has one too.", "In our tests against measurement (in arXiv:1505.05245 and arXiv:2007.11150), r²SCAN put the d states of Zn and Cd 1.6 to 3.2 eV too high.", "Energies are from the Fermi level, and states are counted down to −17 eV. A shell may have gaps between its marks, so its centre is a mean and needn't be a level. Weight in a distant band can pull a mark far out, and the centre too.", "Densities of states are of both spins, and are converged to about 5%, except beside narrow peaks and in dips. Those at the Fermi level are averaged over about 0.1 eV, so beside a steep edge they take in its tail.", "The rest of the states lies in shells that aren't named, such as most elements' outer s, or in no orbital, as between the atoms. Most metals' empty p shells aren't projected on, so their neighbours' counts and shares take in part of that weight.", "These states are calculated without spin–orbit coupling, which would split Hf 5d and In 5p."], "values": {"filled_shells": {"Hf 5d": {"electrons_per_atom": 3.5, "centre_eV": -2.01, "lower_mark_eV": -6.0, "upper_mark_eV": -0.3}, "Zn 3d": {"electrons_per_atom": 9.9, "centre_eV": -7.45, "lower_mark_eV": -7.9, "upper_mark_eV": -7.0}, "In 5s": {"electrons_per_atom": 1.2, "centre_eV": -6.68, "lower_mark_eV": -9.0, "upper_mark_eV": -3.1}, "In 5p": {"electrons_per_atom": 3.0, "centre_eV": -3.1, "lower_mark_eV": -6.9, "upper_mark_eV": -0.9}}, "states_at_the_fermi_level_per_eV_per_atom": 0.41, "mean_states_per_eV_per_atom_in_ranges_from_the_fermi_level": {"−1.5 to 0 eV": 0.57, "−0.3 to 0 eV": 0.46, "0 to 0.3 eV": 0.35, "0 to 1.5 eV": 0.36}, "shares_at_the_fermi_level_percent": {"Hf 5d": 77, "In 5p": 6, "Zn 3d": 2, "the rest": 15}, "states_at_the_fermi_level_per_eV_per_atom_of_its_element": {"Hf 5d": 0.95, "Zn 3d": 0.015, "In 5s": 0.006, "In 5p": 0.14}}, "structure": {"cell": {"a": 6.325, "b": 8.829, "c": 15.278}, "sites": [["Hf", "8f", 0.25, 0.25, 0.25], ["Hf", "8g", 0.2437, 0, 0], ["Zn", "8i", 0, 0, 0.1619], ["Zn", "16m", 0, 0.2426, 0.0806], ["In", "8i", 0, 0, 0.3343]], "relaxed_in": "r²SCAN", "starting_structure": "a calculated one from the Alexandria database"}, "ground_state": {"method": "r²SCAN", "program": "our DFT code", "energy_above_hull_meV_per_atom": 31, "magnetic_order": "none"}, "notes_on_the_results": {"notes": ["Within 1.5 eV of the Fermi level the density of states, per eV and atom and averaged over about 0.1 eV, is highest (0.77) at the upper end of that range. Within 1.5 eV of the Fermi level it is lowest (0.23) at +0.80 eV."]}, "run_times": {"this_property": ["Our DFT code, r²SCAN single point with density of states (12 atoms, 7×7×7 k-mesh, 14×14×14 k-mesh for the density of states): 64 s on 16 vCPUs (AMD EPYC)."]}}